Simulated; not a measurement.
{"formula": "CH2ClHgN5", "space_group": "P2_1/c", "property": "band gap", "method": {"name": "HSE06, without phonons or spin–orbit coupling, but for the values that name the coupling", "program": "dft", "known_error": "In our tests on 150 semiconductors to which it gave 1 to 4 eV, HSE06 missed the measured gap by 0.3 eV on average, and was up to about 1 eV too narrow in ionic ones."}, "notes": ["HSE06's band edges were sought on its k-mesh, at points where the ground state's bands lie at or near their edges, and where its own levels pointed to a narrower gap. So a place that symmetry doesn't fix is usually taken from those bands, and is only rough.", "The change that spin–orbit coupling makes to the gap is from HSE06 made self-consistent with it.", "Coordinates of k are in the reciprocal axes of the conventional cell."], "caution": "The crystal's structure or ground state is in some doubt; see the notes after the results.", "values": {"band_gap_eV": 3.96, "gap_type": "indirect", "valence_top_at": "near k = (0.33, 0.4, −0.08)", "conduction_bottom_at": "Γ", "least_direct_gap_eV": 4.02, "least_direct_gap_at": "Γ", "band_gap_with_spin_orbit_eV": 3.97, "least_direct_gap_with_spin_orbit_eV": 4.02}, "structure": {"cell": {"a": 8.115, "b": 6.774, "c": 11.547, "beta": 131.05}, "sites": [["Hg", "4e", 0.0877, 0.2446, 0.1604], ["C", "4e", 0.4137, 0.7019, 0.0347], ["N", "4e", 0.2312, 0.6418, 0.005], ["N", "4e", 0.2953, 0.551, 0.1336], ["N", "4e", 0.4151, 0.1483, 0.32], ["N", "4e", 0.4208, 0.7071, 0.4364], ["N", "4e", 0.4968, 0.0543, 0.2635], ["H", "4e", 0.2862, 0.7123, 0.3231], ["H", "4e", 0.4326, 0.1746, 0.0324], ["Cl", "4e", 0.0579, 0.1547, 0.8894]], "relaxed_in": "r²SCAN+rVV10", "starting_structure": "a measured one from the Crystallography Open Database"}, "ground_state": {"method": "r²SCAN+rVV10", "program": "dft", "energy_above_hull_meV_per_atom": 268, "band_gap_eV": 2.97, "band_gap_with_spin_orbit_eV": 2.98, "magnetic_order": "none"}, "notes_on_the_results": {"notes": ["The remaining notes are on the crystal's structure and ground state.", "Learned potentials relaxed some other structures of this formula and put them higher, and DFT didn't calculate them, so one may still be lower."]}, "run_times": {"this_property": ["HSE06 single point with band energies (40 atoms, 24 k-points, bands at 5 k-points): 41 s on 32 vCPUs (AMD EPYC).", "HSE06 single point with band energies (40 atoms, 8 k-points, bands at 1 k-point): 30 s on 16 vCPUs (AMD EPYC).", "HSE06+SOC single point with band energies (40 atoms, 8 k-points, bands at 1 k-point): 2.5 min on 32 vCPUs (AMD EPYC).", "Together these used 1.8 vCPU-hours."]}}